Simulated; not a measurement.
{"subject": "A step of wet etching: the Si–Si bond of Si(SiH₃)(OH)₂–SiH₃, attacked in water by peracetic acid with HF, as an oxidant, with 3 further water molecules", "context": "The cluster is a free molecule that stands for one site of silicon, with no lattice to hold it. The etchant is met in mixtures of HF, H₂O₂ and acetic acid. Clusters and etchants are crossed systematically, so this needn't be a workable etch, and one step's rate isn't a film's etch rate.", "cluster_smiles": "O[Si:1](O)([SiH3])[SiH3:2]", "etchant_smiles": "[OH:3][O:4]C(C)=O.F", "numbered_atoms": "1 is the centre, 2 leaves it, and 3 or an atom like it attacks, and parts from 4. Protons on N, O, S and halogens are free to move, so the names are of the starting forms.", "total_charge": 0, "method": {"search": "A learned potential (OrbMol-v2), with a correction for the solvent that we fitted to DFT, searched at random for the complexes, intermediates and saddles, with protons passing directly or by way of the other molecules. It kept only paths on which the named etchant breaks the named bond, though a water may bind the centre too, and which leave the cluster's other bonds whole. So an attack by another of the molecules, on another bond or on a capping group may be faster. Most of that search ran on a quicker network that we taught to copy the potential, which then refined the lowest. All structures are closed shells, so no path by way of radicals, or of the solid's own electrons and holes, was searched.", "structures_and_vibrations": "B3LYP-D4 in PySCF, in a C-PCM continuum of water with SMD's radii (but at least 2 Å for metals), then converged the lowest candidates, followed each saddle downhill to both its ends by relaxations in short steps, and gave the vibrations, by differences of its forces. Its basis is def2-SVP on H to F, and def2-TZVP on heavier atoms without the main groups' f functions, with diffuse functions on N, chalcogens and halogens. Every structure, vibration and energy here is from DFT or beyond. ", "energies": "Final energies are single points by PySCF, in the def2-TZVPD basis with density fitting, in SMD's continuum of water at 25 °C, with SMD18's radii for Br and I and at least 2 Å for each metal. Elements past Kr have def2's scalar-relativistic core potentials, and there is no other relativity, no spin–orbit coupling and no counterpoise correction. The second continuum is C-PCM, with 1.2 times the van der Waals radii (1.32 Å for H, and at least 2.4 Å for metals) and no surface tensions. The values in a vacuum are on the same structures. There most ions with two or more negative charges don't bind their last electrons, which only the basis holds in. CCSD(T) is a composite estimate of its basis limit in a vacuum, with ωB97M-V's solvation energy added: Hartree–Fock in quadruple zeta, MP2's correlation extrapolated from triple and quadruple zeta (both by PySCF), and Psi4's DLPNO-CCSD(T) less its local MP2 in triple zeta, with its normal cut-offs, but for a tight one on pairs and looser ones on triples. The bases are jun-cc-pV(n+d)Z for H, B to F and Al to Cl, cc-pwCVnZ for the d block, and aug-cc-pwCVnZ less its highest diffuse shell for the heavier p block, with core potentials from Cu on. The d block's outer cores and the heavier p block's d shells are correlated, and other cores are frozen. On 14 small reactions of ours, the local approximation was 0.014 eV (0.6% of their mean size) from canonical CCSD(T) on average, and at most 0.04 eV (3%), and bound every complex a little too weakly.", "charges_and_bond_orders": "Charges, Wiberg's bond orders (both in intrinsic atomic orbitals) and frontier levels are ωB97M-V's in SMD. Atoms are numbered by their lines in that point's own structure, and angles are in degrees.", "free_energies": "A free energy adds to each method's energy the zero-point and thermal terms of a rigid rotor and harmonic oscillator, with Grimme's free-rotor entropy for soft modes, at 1 mol/L. Each state is the lowest arrangement that was found for it, with no symmetry number or entropy of conformers, so values are for one bond. Changes of conformer and of hydrogen bonds, the moves of protons away from an intermediate's centre or within the reactants' and products' complexes, and a metal's uptake of water are all taken to be fast.", "barriers_and_rates": "The barrier is the largest rise in free energy along the path, from the separate reactants, their complex, or any intermediate that is reached before that rise's top. B3LYP-D4, with estimated thermal terms, judges which minima off the path are so reached. But where such a minimum seemed deep enough to raise the barrier, and its way in lay within about 30 kJ/mol of that top, ωB97M-V at 25 °C settles it for all methods. Every method's barrier is along the path that is lowest by ωB97M-V, which needn't be its own lowest. Rates are Eyring's, with no tunnelling or recrossing. The continuum is that of pure water at 25 °C at every temperature, which is a rough stand-in for a hot or concentrated bath, and its own entropy is counted in the energy. Bringing molecules together costs a gas's entropy here, so a barrier from the separate reactants probably grows too fast with temperature, by roughly 15 kJ/mol in 100 K, and these rates give no reliable activation energy."}, "known_errors": "These calculations missed their check against measurements, in every method. On 31 measured rates of molecules in water, ωB97M-V's barriers are 13 kJ/mol (17%) off on average, which is over a hundredfold in rate. It orders 49 of 53 clearly different pairs of molecules' rates rightly, but its differences are about as far off as the measured ones are large. Against 19 etch rates of Si, Ge and their compounds, each taken as one site's barrier, it's 27 kJ/mol (30%) off, and orders only 16 of 21 clear pairs rightly, so it doesn't predict selectivities. Its 22 activation energies are 30 kJ/mol (51%) too low on average. No molecule tested an oxidation, fluoride's attack on Si, or any bond of Si or Ge but Si–O, and nothing tested HfO₂, ZrO₂, a low-k film or any III–V compound but AlN. For Si–Si and Si–H bonds, ωB97M-V's barriers are 4 kJ/mol (5%) off on average against five etch rates of silicon, in baths with no oxidant. In our oxidations by peroxides, ωB97M-V is on average 14 kJ/mol (about 12% of the barrier) above CCSD(T) at 100 highest saddles whose O–O is over 1.7 Å, by up to 49, but on average level with it at 292 shorter ones. So a barrier with a long O–O is probably too high, and its choice between two mechanisms with unlike O–O lengths is unreliable. The products' complex is the lowest oxidised form that was found, which may lie further steps beyond the last saddle. In our own tests, three new searches in place of the one, with an earlier and less thorough way of following them up, moved 102 barriers by 4 kJ/mol (6%) on average, 13 of them by over 10, and by at most 26. Converging and vibrating the structures again in a triple-zeta basis on every atom moved 21 smaller cases' barriers by 1.2 kJ/mol (1.4%) on average, and by at most 4. The forces leave out the grid's response. Adding it, on a finer grid, moved 34 structures' free energies by 0.3 kJ/mol on average (0.4% of a typical barrier), and by at most 3.", "separate_reactants": {"about": "The zero of every level is the cluster alone at 1 mol/L, and the etchant together with its waters at 1 mol/L, each in the continuum. That leaves out the coming together of C₂H₄O₃ and HF from a dilute bath, whose free energy is +7 kJ/mol by ωB97M-V at 1 mol/L, from three waters round each.", "cluster": {"centre": "Si2", "centre's_charge": 1.08, "centre's_neighbours": [{"atoms": "Si2–Si5", "group": "SiH₃, which leaves", "length_ang": 2.353, "bond_order": 0.93, "charge": 0.33}, {"atoms": "Si2–O1", "group": "OH", "length_ang": 1.664, "bond_order": 0.75, "charge": -0.91, "hydrogen_bonds_accepted": 0, "angle_from_the_leaving_atom": 111}, {"atoms": "Si2–O3", "group": "OH", "length_ang": 1.664, "bond_order": 0.75, "charge": -0.91, "hydrogen_bonds_accepted": 0, "angle_from_the_leaving_atom": 104}, {"atoms": "Si2–Si4", "group": "SiH₃", "length_ang": 2.353, "bond_order": 0.93, "charge": 0.33, "angle_from_the_leaving_atom": 115}], "highest_filled_eV": -9.265, "lowest_empty_eV": 0.773}, "etchant_with_its_waters": {"molecules": "C₂H₄O₃ + HF + 3 H₂O", "highest_filled_eV": -11.069}}, "mechanism": "oxidation in several steps", "lowest_path_found": [{"point": "the reactants' complex", "molecules": "Si₃H₈O₂ + C₂H₄O₃ + HF + 3 H₂O", "free_energy_at_25_C_kJ_per_mol": {"ωB97M-V": 12.6, "PBE0-D3(BJ)": 8.2, "r²SCAN-D4": 7.0, "LC-ωPBE-D3(BJ)": 12.9, "ωB97M-V in C-PCM": 12.3}, "energy_without_thermal_terms_by_ωB97M-V_kJ_per_mol": -46.4, "centre": "Si2", "centre's_charge": 1.05, "centre's_neighbours": [{"atoms": "Si2–Si5", "group": "SiH₃, which leaves", "length_ang": 2.359, "bond_order": 0.93, "charge": 0.32}, {"atoms": "Si2–O1", "group": "OH", "length_ang": 1.669, "bond_order": 0.73, "charge": -0.88, "hydrogen_bonds_accepted": 1, "angle_from_the_leaving_atom": 108}, {"atoms": "Si2–O3", "group": "OH", "length_ang": 1.654, "bond_order": 0.77, "charge": -0.92, "hydrogen_bonds_accepted": 0, "angle_from_the_leaving_atom": 110}, {"atoms": "Si2–Si4", "group": "SiH₃", "length_ang": 2.347, "bond_order": 0.95, "charge": 0.35, "angle_from_the_leaving_atom": 116}]}, {"point": "saddle 1", "what": "Between the two ends of its descents, Si2–O6 forms and H27 moves from O6 to F11.", "unstable_mode_per_cm": "124i", "that_mode_mostly_changes": ["Si2–O6", "O6–H27", "F11–H27"], "free_energy_at_25_C_kJ_per_mol": {"ωB97M-V": 65.2, "PBE0-D3(BJ)": 65.7, "r²SCAN-D4": 56.8, "LC-ωPBE-D3(BJ)": 67.4, "ωB97M-V in C-PCM": 70.4}, "energy_without_thermal_terms_by_ωB97M-V_kJ_per_mol": 2.0, "centre": "Si2", "centre's_charge": 1.06, "centre's_neighbours": [{"atoms": "Si2–Si5", "group": "SiH₃, which leaves", "length_ang": 2.357, "bond_order": 0.91, "charge": 0.32}, {"atoms": "Si2–O1", "group": "OH", "length_ang": 1.714, "bond_order": 0.66, "charge": -0.93, "hydrogen_bonds_accepted": 0, "angle_from_the_leaving_atom": 100}, {"atoms": "Si2–O3", "group": "OH", "length_ang": 1.707, "bond_order": 0.66, "charge": -0.85, "hydrogen_bonds_accepted": 1, "angle_from_the_leaving_atom": 118}, {"atoms": "Si2–Si4", "group": "SiH₃", "length_ang": 2.355, "bond_order": 0.93, "charge": 0.34, "angle_from_the_leaving_atom": 121}, {"atoms": "Si2–O6", "group": "O(O)", "length_ang": 2.234, "bond_order": 0.23, "charge": -0.45, "hydrogen_bonds_accepted": 1, "angle_from_the_leaving_atom": 78}], "other_changing_bonds": [{"atoms": "O6–H27", "length_ang": 1.263, "bond_order": 0.37}, {"atoms": "F11–H27", "length_ang": 1.099, "bond_order": 0.45}]}, {"point": "intermediate 1", "what": "an adduct", "molecules": "Si₃C₂H₁₁O₅⁻ + HF + H₃O⁺ + 2 H₂O", "free_energy_at_25_C_kJ_per_mol": {"ωB97M-V": 61.3, "PBE0-D3(BJ)": 57.6, "r²SCAN-D4": 49.3, "LC-ωPBE-D3(BJ)": 64.4, "ωB97M-V in C-PCM": 67.1}, "energy_without_thermal_terms_by_ωB97M-V_kJ_per_mol": -6.0, "centre": "Si2", "centre's_charge": 1.06, "centre's_neighbours": [{"atoms": "Si2–Si5", "group": "SiH₃, which leaves", "length_ang": 2.371, "bond_order": 0.88, "charge": 0.33}, {"atoms": "Si2–O1", "group": "OH", "length_ang": 1.794, "bond_order": 0.53, "charge": -0.86, "hydrogen_bonds_accepted": 1, "angle_from_the_leaving_atom": 94}, {"atoms": "Si2–O3", "group": "OH", "length_ang": 1.735, "bond_order": 0.61, "charge": -0.8, "hydrogen_bonds_accepted": 2, "angle_from_the_leaving_atom": 119}, {"atoms": "Si2–Si4", "group": "SiH₃", "length_ang": 2.365, "bond_order": 0.91, "charge": 0.31, "angle_from_the_leaving_atom": 124}, {"atoms": "Si2–O6", "group": "O(O)", "length_ang": 1.871, "bond_order": 0.47, "charge": -0.55, "hydrogen_bonds_accepted": 0, "angle_from_the_leaving_atom": 81}]}, {"point": "saddle 2", "what": "Between the two ends of its descents, Si5–O6 forms, Si2–Si5 breaks, O6–O7 breaks, H27 moves from F11 to O12, H28 moves from O12 to O10 and H32 moves from O14 to F11.", "unstable_mode_per_cm": "394i", "that_mode_mostly_changes": ["O6–O7", "Si5–O6", "Si2–O6"], "free_energy_at_25_C_kJ_per_mol": {"ωB97M-V": 79.2, "PBE0-D3(BJ)": 65.5, "r²SCAN-D4": 42.5, "LC-ωPBE-D3(BJ)": 92.0, "ωB97M-V in C-PCM": 83.3}, "energy_without_thermal_terms_by_ωB97M-V_kJ_per_mol": 14.6, "centre": "Si2", "centre's_charge": 1.15, "centre's_neighbours": [{"atoms": "Si2–Si5", "group": "SiH₃, which leaves", "length_ang": 2.419, "bond_order": 0.76, "charge": 0.34}, {"atoms": "Si2–O1", "group": "OH", "length_ang": 1.75, "bond_order": 0.58, "charge": -0.89, "hydrogen_bonds_accepted": 1, "angle_from_the_leaving_atom": 94}, {"atoms": "Si2–O3", "group": "OH", "length_ang": 1.712, "bond_order": 0.63, "charge": -0.84, "hydrogen_bonds_accepted": 1, "angle_from_the_leaving_atom": 116}, {"atoms": "Si2–Si4", "group": "SiH₃", "length_ang": 2.362, "bond_order": 0.9, "charge": 0.29, "angle_from_the_leaving_atom": 128}, {"atoms": "Si2–O6", "group": "O(O)", "length_ang": 1.823, "bond_order": 0.52, "charge": -0.55, "hydrogen_bonds_accepted": 0, "angle_from_the_leaving_atom": 72}], "other_changing_bonds": [{"atoms": "Si5–O6", "length_ang": 2.53, "bond_order": 0.14}, {"atoms": "O6–O7", "length_ang": 1.587, "bond_order": 0.78}, {"atoms": "F11–H27", "length_ang": 1.046, "bond_order": 0.51}, {"atoms": "O12–H27", "length_ang": 1.346, "bond_order": 0.31}]}, {"point": "the products' complex", "molecules": "Si₃H₈O₃ + C₂H₄O₂ + HF + 3 H₂O", "free_energy_at_25_C_kJ_per_mol": {"ωB97M-V": -536.3, "PBE0-D3(BJ)": -517.1, "r²SCAN-D4": -525.6, "LC-ωPBE-D3(BJ)": -529.2, "ωB97M-V in C-PCM": -541.3}, "energy_without_thermal_terms_by_ωB97M-V_kJ_per_mol": -601.7, "centre": "Si2", "centre's_charge": 1.53, "centre's_neighbours": [{"atoms": "Si2–Si5", "group": "SiH₃(O), which leaves", "length_ang": 3.212, "bond_order": 0, "charge": 1.03}, {"atoms": "Si2–O1", "group": "OH", "length_ang": 1.644, "bond_order": 0.77, "charge": -0.9, "hydrogen_bonds_accepted": 1}, {"atoms": "Si2–O3", "group": "OH", "length_ang": 1.657, "bond_order": 0.71, "charge": -0.89, "hydrogen_bonds_accepted": 1}, {"atoms": "Si2–Si4", "group": "SiH₃", "length_ang": 2.336, "bond_order": 0.92, "charge": 0.33}, {"atoms": "Si2–O6", "group": "O(Si)", "length_ang": 1.626, "bond_order": 0.74, "charge": -1.01, "hydrogen_bonds_accepted": 0}]}], "barrier": {"at_25_C_kJ_per_mol": {"ωB97M-V": 79.2, "PBE0-D3(BJ)": 65.7, "r²SCAN-D4": 56.8, "LC-ωPBE-D3(BJ)": 92.0, "ωB97M-V in C-PCM": 83.3}, "range_over_the_methods_kJ_per_mol": 35.2, "that_range_as_percent_of_ωB97M-V's_barrier": 44, "by_ωB97M-V_it_runs": "from the separate reactants to saddle 2", "its_parts_by_ωB97M-V_kJ_per_mol": {"energy_in_a_vacuum": 7.8, "the_continuum": 6.8, "zero_point_energy": 5.6, "thermal_enthalpy": -4.1, "minus_T_times_entropy": 63.1}, "the_same_rise_by_the_structures'_B3LYP-D4_kJ_per_mol": 65.7}, "rates": [{"celsius": 25, "barrier_by_ωB97M-V_kJ_per_mol": 79.2, "log10_of_the_rate_per_second_with_1_mol_per_L_of_etchant_with_its_parts_together": {"ωB97M-V": -1.1, "PBE0-D3(BJ)": 1.3, "r²SCAN-D4": 2.8, "LC-ωPBE-D3(BJ)": -3.3, "ωB97M-V in C-PCM": -1.8}}, {"celsius": 80, "barrier_by_ωB97M-V_kJ_per_mol": 91.2, "log10_of_the_rate_per_second_with_1_mol_per_L_of_etchant_with_its_parts_together": {"ωB97M-V": -0.6, "PBE0-D3(BJ)": 1.4, "r²SCAN-D4": 2.7, "LC-ωPBE-D3(BJ)": -2.5, "ωB97M-V in C-PCM": -1.2}}], "another_path": {"mechanism": "oxidation in several steps", "points": ["the reactants' complex", {"point": "saddle 3", "what": "Between the two ends of its descents, Si2–O6 forms and H16 moves from O14 to O3.", "unstable_mode_per_cm": "511i", "that_mode_mostly_changes": ["O14–H16", "O3–H16"], "free_energy_at_25_C_kJ_per_mol": {"ωB97M-V": 68.8, "PBE0-D3(BJ)": 62.2, "r²SCAN-D4": 56.9, "LC-ωPBE-D3(BJ)": 64.0, "ωB97M-V in C-PCM": 74.5}, "energy_without_thermal_terms_by_ωB97M-V_kJ_per_mol": 21.5, "centre": "Si2", "centre's_charge": 1.02, "centre's_neighbours": [{"atoms": "Si2–Si5", "group": "SiH₃, which leaves", "length_ang": 2.358, "bond_order": 0.94, "charge": 0.36}, {"atoms": "Si2–O1", "group": "OH", "length_ang": 1.663, "bond_order": 0.73, "charge": -0.89, "hydrogen_bonds_accepted": 1, "angle_from_the_leaving_atom": 115}, {"atoms": "Si2–O3", "group": "OH₂", "length_ang": 1.732, "bond_order": 0.62, "charge": -0.77, "hydrogen_bonds_accepted": 0, "angle_from_the_leaving_atom": 102}, {"atoms": "Si2–Si4", "group": "SiH₃", "length_ang": 2.346, "bond_order": 0.94, "charge": 0.35, "angle_from_the_leaving_atom": 119}, {"atoms": "Si2–O6", "group": "O(O)", "length_ang": 2.656, "bond_order": 0.1, "charge": -0.52, "hydrogen_bonds_accepted": 1, "angle_from_the_leaving_atom": 77}], "other_changing_bonds": [{"atoms": "O3–H16", "length_ang": 1.177, "bond_order": 0.45}, {"atoms": "O14–H16", "length_ang": 1.243, "bond_order": 0.39}]}, {"point": "intermediate 2", "what": "an adduct", "molecules": "Si₃C₂H₁₂O₅ + HF + 3 H₂O", "free_energy_at_25_C_kJ_per_mol": {"ωB97M-V": 42.9, "PBE0-D3(BJ)": 43.4, "r²SCAN-D4": 37.2, "LC-ωPBE-D3(BJ)": 46.3, "ωB97M-V in C-PCM": 41.1}, "energy_without_thermal_terms_by_ωB97M-V_kJ_per_mol": -18.9, "centre": "Si2", "centre's_charge": 1.03, "centre's_neighbours": [{"atoms": "Si2–Si5", "group": "SiH₃, which leaves", "length_ang": 2.361, "bond_order": 0.9, "charge": 0.35}, {"atoms": "Si2–O1", "group": "OH₂", "length_ang": 1.922, "bond_order": 0.4, "charge": -0.73, "hydrogen_bonds_accepted": 0, "angle_from_the_leaving_atom": 90}, {"atoms": "Si2–O3", "group": "OH", "length_ang": 1.714, "bond_order": 0.64, "charge": -0.81, "hydrogen_bonds_accepted": 1, "angle_from_the_leaving_atom": 120}, {"atoms": "Si2–Si4", "group": "SiH₃", "length_ang": 2.361, "bond_order": 0.93, "charge": 0.33, "angle_from_the_leaving_atom": 123}, {"atoms": "Si2–O6", "group": "O(O)", "length_ang": 1.829, "bond_order": 0.51, "charge": -0.54, "hydrogen_bonds_accepted": 0, "angle_from_the_leaving_atom": 85}]}, {"point": "saddle 4", "what": "Between the two ends of its descents, Si5–O6 forms, Si2–Si5 breaks, O6–O7 breaks, H23 moves from O3 to O10 and H27 moves from F11 to O3.", "unstable_mode_per_cm": "462i", "that_mode_mostly_changes": ["O6–O7", "Si5–O6"], "free_energy_at_25_C_kJ_per_mol": {"ωB97M-V": 79.7, "PBE0-D3(BJ)": 65.5, "r²SCAN-D4": 39.7, "LC-ωPBE-D3(BJ)": 96.6, "ωB97M-V in C-PCM": 79.0}, "energy_without_thermal_terms_by_ωB97M-V_kJ_per_mol": 18.2, "centre": "Si2", "centre's_charge": 1.11, "centre's_neighbours": [{"atoms": "Si2–Si5", "group": "SiH₃(O), which leaves", "length_ang": 2.437, "bond_order": 0.72, "charge": 0.41}, {"atoms": "Si2–O1", "group": "OH₂", "length_ang": 1.865, "bond_order": 0.44, "charge": -0.73, "hydrogen_bonds_accepted": 0, "angle_from_the_leaving_atom": 92}, {"atoms": "Si2–O3", "group": "OH", "length_ang": 1.706, "bond_order": 0.65, "charge": -0.82, "hydrogen_bonds_accepted": 2, "angle_from_the_leaving_atom": 120}, {"atoms": "Si2–Si4", "group": "SiH₃", "length_ang": 2.349, "bond_order": 0.92, "charge": 0.34, "angle_from_the_leaving_atom": 124}, {"atoms": "Si2–O6", "group": "O(O)(Si)", "length_ang": 1.755, "bond_order": 0.61, "charge": -0.56, "hydrogen_bonds_accepted": 0, "angle_from_the_leaving_atom": 68}], "other_changing_bonds": [{"atoms": "O3–H27", "length_ang": 1.452, "bond_order": 0.23}, {"atoms": "Si5–O6", "length_ang": 2.425, "bond_order": 0.18}, {"atoms": "O6–O7", "length_ang": 1.644, "bond_order": 0.71}, {"atoms": "F11–H27", "length_ang": 1.0, "bond_order": 0.58}]}, "the products' complex"], "barrier_at_25_C_kJ_per_mol": {"ωB97M-V": 79.7, "PBE0-D3(BJ)": 65.5, "r²SCAN-D4": 56.9, "LC-ωPBE-D3(BJ)": 96.6, "ωB97M-V in C-PCM": 79.0}}, "net_reaction": {"about": "That bond's reaction with the neutral reagent, between separate molecules in the continuum with no explicit water, each at 1 mol/L but for water, which is pure. The path's own products may differ from these, as by taking up water. Against eight measured equilibria, ωB97M-V's net reactions are 28 kJ/mol (109%) too favourable for the four in which HF replaces a borate's OH, and 6 (47%) off on average for the rest.", "smiles": "CC(=O)OO + O[Si](O)([SiH3])[SiH3] >> CC(=O)O + O[Si](O)([SiH3])O[SiH3]", "free_energy_at_25_C_kJ_per_mol": {"ωB97M-V": -549.5, "PBE0-D3(BJ)": -520.1, "r²SCAN-D4": -528.8, "LC-ωPBE-D3(BJ)": -538.7, "CCSD(T)": -556.6, "ωB97M-V in C-PCM": -550.0}, "energy_without_thermal_terms_by_ωB97M-V_kJ_per_mol": -555.9}, "other_saddles_or_held_points": {"about": "These are the structures' own B3LYP-D4 energies, with no thermal terms, above the reactants' complex. None is on the paths above.", "list": [{"between": ["intermediate 2", "intermediate 1"], "is_a_saddle": true, "energy_kJ_per_mol": 53.0, "changing_bonds_ang": ["O–H 1.21", "O–H 1.21"]}]}, "starts_in_the_search": 6215, "series": ["Si–SiH₃, with OH or SiH₃ on the centre, in which what changes is the number of SiH₃ groups on the centre", "Si(SiH₃)–SiH₃, with H or OH on the centre, in which what changes is the number of OH groups on the centre", "Si(SiH₃)–SiH₃, with OH or F on the centre, in which what changes is the number of F groups on the centre", "M(OH)₂ with two M′H₃ groups, one of which leaves, in which what changes is the elements M and M′", "Si(SiH₃)(OH)₂–SiH₃ with each etchant"], "structures_ang": {"the separate cluster": ["O -1.272 -1.494 0.429", "Si -0.250 -0.180 0.429", "O -0.117 0.490 1.946", "Si -1.259 1.321 -1.077", "Si 1.951 -0.820 -0.104", "H -1.014 -2.288 0.924", "H -0.899 0.903 2.347", "H -2.605 1.724 -0.587", "H -0.422 2.542 -1.217", "H -1.409 0.693 -2.417", "H 2.867 0.349 -0.034", "H 1.998 -1.378 -1.482", "H 2.433 -1.861 0.844"], "the reactants' complex": ["O -0.682 -0.334 1.247", "Si -1.933 -0.144 0.159", "O -1.401 -0.162 -1.407", "Si -3.262 -2.064 0.394", "Si -2.996 1.908 0.635", "O 1.086 -2.266 1.002", "O 0.990 -2.372 -0.421", "C 1.753 -1.477 -1.079", "C 1.607 -1.629 -2.558", "O 2.455 -0.656 -0.515", "F -0.146 2.060 -2.252", "O 2.982 0.052 2.182", "O 0.901 1.722 1.820", "O 1.705 2.064 -0.745", "H -0.148 0.471 1.505", "H -0.965 0.642 -1.770", "H -4.419 -2.016 -0.538", "H -2.462 -3.283 0.094", "H -3.781 -2.169 1.784", "H -4.117 2.151 -0.311", "H -2.028 3.033 0.517", "H -3.542 1.905 2.019", "H 3.859 0.460 2.116", "H 0.893 -2.418 -2.824", "H 2.597 -1.855 -2.981", "H 1.272 -0.663 -2.966", "H 2.124 1.181 -0.813", "H 0.669 2.077 -1.591", "H 2.823 -0.348 1.300", "H 0.700 2.376 2.506", "H 1.708 1.222 2.115", "H 0.393 -1.557 1.190", "H 1.365 2.092 0.187"], "saddle 1": ["O 2.716 -1.032 2.348", "Si 1.730 -0.274 1.168", "O 1.296 -1.651 0.257", "Si 0.087 0.482 2.675", "Si 3.292 1.218 0.223", "O 0.488 0.749 -0.381", "O -0.889 0.372 -0.200", "C -1.786 1.358 -0.383", "C -1.308 2.708 -0.794", "O -2.951 1.036 -0.190", "F 0.829 0.176 -2.646", "O -0.959 -1.740 -3.050", "O -3.073 -1.693 0.509", "O -0.953 -2.587 -0.647", "H 3.569 -1.391 2.057", "H -0.113 -2.169 -0.255", "H -0.502 1.794 2.302", "H 0.684 0.634 4.031", "H -1.024 -0.502 2.795", "H 4.667 0.654 0.335", "H 3.268 2.481 1.013", "H 3.062 1.575 -1.201", "H 1.725 -2.454 0.594", "H -0.599 3.093 -0.047", "H -2.169 3.379 -0.890", "H -0.769 2.636 -1.750", "H 0.695 0.443 -1.588", "H -1.805 -1.340 -3.305", "H -0.315 -0.989 -2.994", "H -3.006 -1.756 1.476", "H -3.106 -0.727 0.317", "H -1.775 -2.221 -0.150", "H -1.007 -2.262 -1.627"], "intermediate 1": ["O 0.588 -0.553 1.950", "Si 0.214 0.838 0.880", "O -0.970 -0.100 0.025", "Si 2.394 0.828 -0.036", "Si -0.486 2.237 2.662", "O -0.262 2.356 -0.104", "O 0.207 2.412 -1.490", "C -0.688 1.983 -2.390", "C -0.214 2.232 -3.790", "O -1.750 1.463 -2.088", "F -2.455 -1.748 1.025", "O 0.293 -2.156 -1.465", "O 1.061 -2.809 0.919", "O -1.078 -4.040 1.659", "H -1.686 -3.281 1.517", "H 0.276 -3.376 1.251", "H 2.421 0.248 -1.409", "H 2.951 2.205 -0.129", "H 3.342 0.022 0.783", "H 0.672 3.047 3.137", "H -0.941 1.413 3.819", "H -1.584 3.185 2.333", "H -1.467 0.431 -0.639", "H -0.799 3.071 -4.199", "H 0.852 2.486 -3.823", "H -0.420 1.340 -4.399", "H -1.827 -1.065 0.621", "H -0.203 -1.378 -1.128", "H 0.982 -1.789 -2.042", "H -0.071 -0.749 2.636", "H 0.921 -1.875 1.375", "H -1.132 -4.243 2.606", "H 0.862 -2.635 -0.067"], "saddle 2": ["O 1.006 0.098 2.757", "Si 0.549 0.963 1.306", "O -0.862 0.032 1.032", "Si 2.449 0.248 0.098", "Si 0.236 3.071 2.451", "O 0.113 2.229 0.068", "O 0.291 1.947 -1.483", "C -0.674 1.262 -2.046", "C -0.462 1.062 -3.521", "O -1.642 0.796 -1.437", "F -1.014 -3.169 -1.314", "O -2.573 -1.615 -2.251", "O 1.279 -2.594 2.538", "O -0.880 -2.466 1.198", "H 0.410 0.194 3.517", "H -0.910 -1.415 1.130", "H 3.249 1.397 -0.410", "H 3.370 -0.605 0.901", "H 2.053 -0.561 -1.091", "H -0.837 3.992 1.994", "H 1.519 3.828 2.431", "H -0.056 2.762 3.885", "H -1.335 0.318 0.217", "H 0.344 1.692 -3.913", "H -0.210 0.001 -3.679", "H -1.407 1.271 -4.044", "H -1.683 -2.491 -1.748", "H -2.294 -0.691 -2.019", "H -2.584 -1.656 -3.221", "H 1.304 -1.607 2.666", "H 2.091 -2.816 2.056", "H -0.859 -2.811 0.263", "H 0.015 -2.662 1.671"], "the products' complex": ["O 0.457 -0.085 2.331", "Si 1.381 0.004 0.974", "O 0.631 -0.788 -0.273", "Si 3.461 -0.926 1.489", "Si 1.173 2.957 -0.271", "O 1.564 1.537 0.461", "O -2.098 0.699 -1.983", "C -1.137 0.961 -2.705", "C -1.234 1.838 -3.917", "O 0.082 0.512 -2.473", "F -2.041 0.688 2.085", "O -2.664 -0.664 0.255", "O -0.157 -2.744 3.055", "O -0.993 -2.780 0.484", "H -0.476 0.257 2.296", "H 0.161 -0.030 -1.627", "H 4.345 -0.877 0.295", "H 4.112 -0.176 2.595", "H 3.300 -2.345 1.903", "H 1.517 4.065 0.652", "H -0.277 2.997 -0.575", "H 1.953 3.094 -1.522", "H 0.092 -1.599 -0.066", "H -2.281 2.061 -4.149", "H -0.692 2.776 -3.712", "H -0.742 1.354 -4.774", "H -2.343 0.065 1.233", "H -2.134 -1.500 0.313", "H -2.370 -0.207 -0.578", "H -0.852 -2.768 3.731", "H 0.084 -1.796 2.969", "H -1.070 -3.651 0.066", "H -0.750 -2.929 1.436"], "saddle 3": ["O 0.312 -0.517 1.113", "Si 0.273 0.859 0.182", "O 1.928 1.357 0.299", "Si 0.017 0.435 -2.112", "Si -0.870 2.677 1.157", "O -2.273 0.143 -0.063", "O -2.794 -1.017 -0.734", "C -2.447 -2.171 -0.174", "C -3.057 -3.341 -0.887", "O -1.709 -2.259 0.800", "F -3.678 1.826 -0.965", "O 2.862 2.384 2.494", "O 2.461 -2.199 0.539", "O 3.661 -0.121 -0.510", "H -0.503 -1.081 1.074", "H 2.784 0.673 -0.133", "H 1.304 0.640 -2.835", "H -0.404 -0.972 -2.328", "H -0.992 1.347 -2.707", "H 0.015 3.302 2.178", "H -2.131 2.264 1.818", "H -1.170 3.696 0.118", "H 2.277 1.783 1.153", "H -2.243 -3.969 -1.280", "H -3.622 -3.938 -0.155", "H -3.715 -3.028 -1.706", "H -3.043 1.064 -0.564", "H 2.260 3.056 2.853", "H 3.699 2.853 2.345", "H 2.156 -2.889 -0.070", "H 1.649 -1.694 0.786", "H 3.309 -1.016 -0.202", "H 3.684 -0.146 -1.482"], "intermediate 2": ["O 0.499 -0.403 1.751", "Si 0.241 0.954 0.414", "O -0.916 -0.074 -0.321", "Si 2.485 0.736 -0.286", "Si -0.438 2.474 2.090", "O -0.130 2.327 -0.736", "O 0.431 2.209 -2.075", "C -0.413 1.682 -2.978", "C 0.144 1.794 -4.364", "O -1.490 1.192 -2.682", "F -2.266 -1.896 0.448", "O -1.612 -1.257 3.079", "O 1.602 -2.564 0.865", "O -0.594 -4.108 0.445", "H -1.269 -3.399 0.464", "H 2.212 -2.985 1.489", "H 3.059 2.073 -0.590", "H 3.333 0.107 0.762", "H 2.593 -0.099 -1.513", "H -1.034 1.766 3.254", "H -1.421 3.477 1.606", "H 0.764 3.208 2.573", "H -1.335 0.330 -1.116", "H -0.362 2.639 -4.860", "H 1.224 1.982 -4.355", "H -0.089 0.875 -4.918", "H -1.667 -1.116 0.125", "H -2.133 -0.530 3.456", "H -2.114 -1.552 2.294", "H -0.294 -0.684 2.307", "H 0.952 -1.263 1.443", "H -0.821 -4.689 1.188", "H 0.856 -3.207 0.740"], "saddle 4": ["O 0.443 -1.004 1.821", "Si 0.503 0.336 0.524", "O -0.623 -0.508 -0.441", "Si 2.760 -0.005 -0.032", "Si -0.259 2.016 2.117", "O 0.292 1.899 -0.243", "O 0.794 2.209 -1.777", "C -0.038 1.809 -2.710", "C 0.321 2.349 -4.070", "O -1.014 1.083 -2.515", "F -0.483 -2.867 -1.096", "O -1.782 -1.386 3.068", "O 1.134 -3.393 1.090", "O -3.165 -0.818 0.808", "H -2.341 -0.677 0.296", "H 0.665 -3.439 0.232", "H 2.901 -0.159 -1.504", "H 3.550 1.185 0.383", "H 3.350 -1.205 0.618", "H 0.802 3.021 2.372", "H -0.517 1.307 3.402", "H -1.516 2.703 1.734", "H -0.882 0.041 -1.235", "H -0.379 3.172 -4.293", "H 1.347 2.736 -4.103", "H 0.179 1.558 -4.819", "H -0.546 -1.903 -0.835", "H -2.415 -1.212 2.323", "H -1.897 -2.322 3.293", "H -0.424 -1.156 2.349", "H 0.774 -1.932 1.556", "H -3.608 0.045 0.811", "H 2.076 -3.483 0.875"]}, "run_times": ["search by a learned potential (OrbMol-v2) plus a model of solvation (33 atoms): 929 s on 32 vCPUs (AMD EPYC).", "convergence of saddles, with the descents to their ends, by B3LYP-D4 in C-PCM water, in PySCF, 7 runs (33 atoms): 563 to 1,358 s each on 16 vCPUs (AMD EPYC).", "relaxation of the lowest candidates by B3LYP-D4 in C-PCM water, in PySCF, 6 runs (33 atoms): 67 to 986 s each on 16 vCPUs (AMD EPYC, Intel Xeon).", "vibrations by B3LYP-D4 in C-PCM water, in PySCF, 9 runs (33 atoms): 779 to 1,196 s each on 32 vCPUs (AMD EPYC, Intel Xeon).", "def2-TZVPD single points in PySCF, in four functionals in SMD water, and in ωB97M-V also in C-PCM and a vacuum, 9 runs (33 atoms): 676 to 1,397 s each on 8 vCPUs (AMD EPYC, Intel Xeon).", "search by a learned potential (OrbMol-v2) plus a model of solvation, 3 runs (13 to 20 atoms): 25 to 1,059 s each on 16 vCPUs (AMD EPYC).", "relaxation of the lowest candidates by B3LYP-D4 in C-PCM water, in PySCF, 5 runs (8 to 20 atoms): 30 to 468 s each on 4 vCPUs (AMD EPYC).", "vibrations by B3LYP-D4 in C-PCM water, in PySCF, 3 runs (8 to 13 atoms): 50 to 368 s each on 4 vCPUs (AMD EPYC).", "vibrations by B3LYP-D4 in C-PCM water, in PySCF, 2 runs (14 to 20 atoms): 86 to 291 s each on 16 vCPUs (AMD EPYC).", "search by a learned potential (OrbMol-v2) plus a model of solvation, 2 runs (8 to 9 atoms): 22 to 279 s each on 4 vCPUs (AMD EPYC).", "def2-TZVPD single points in PySCF, in four functionals in SMD water, and in ωB97M-V also in C-PCM and a vacuum, 5 runs (8 to 20 atoms): 44 to 372 s each on 4 vCPUs (AMD EPYC)."]}